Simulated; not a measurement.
{"series": "A metal's adatom takes a ligand from the terrace and desorbs (the element that it takes: Cl; the atoms of that element that it already has: 1; its other ligands, which are O atoms: 1; the atoms of that element on the cell's terrace: 1)", "what_changes": "the metal and its face", "about": "These values are gathered from the members' own records, and the series may have further members that aren't given here. A pair of members is compared in the methods that have both. The methods disagree on it if two put it in opposite orders, each by more than any stated margin, and it's otherwise too close to tell if one is within that margin. Signs are counted likewise. A percentage is null where the mean size is within the margin. Agreement between methods doesn't show that they're right.", "quantities": [{"quantity": "the barrier to the ligand's uptake, from the lowest earlier minimum, in eV"}, {"quantity": "the reaction energy of the ligand's uptake, to the lowest adsorbed product found, in eV", "methods_and_checks": [{"for": ["Mo on Mo(110)", "Nb on Nb(110)", "Ru on Ru(0001)", "Ta on Ta(110)", "W on W(110)"], "about": "Plane-wave PAW DFT on slabs in the DFT code, with no zero-point terms. A learned potential proposed the structures, r²SCAN+rVV10 converged them, and any other method is a single point on those. This sort of step hasn't been checked against measurements. In a related check of 14 measured bonds of H, O, Cl and I atoms to metals, r²SCAN+rVV10 overbound by a mean 12% (28% in the four with a halogen), where RPBE erred by 5%. RPBE has no dispersion term, so can put a state that dispersion binds, as it does a large adsorbed molecule, far too high. The methods' agreement is therefore also counted without it."}, {"for": ["Ru on Ru(10-10)"], "about": "Plane-wave PAW DFT on slabs in the DFT code, with no zero-point terms. A learned potential proposed the structures, r²SCAN+rVV10 converged them, and any other method is a single point on those. This sort of step hasn't been checked against measurements. In a related check of 14 measured bonds of H, O, Cl and I atoms to metals, r²SCAN+rVV10 overbound by a mean 12% (28% in the four with a halogen), where RPBE erred by 5%. The methods' agreement is therefore also counted without them."}], "agreement": {"margin": 0.03, "rev-vdW-DF2 against r²SCAN+rVV10": {"on_each_pair's_order": {"agree": 13, "disagree": 0, "too_close_to_tell": 2}, "mean_difference": -0.03, "mean_absolute_difference_as_percent_of_the_mean_size": 5.6}, "RPBE against r²SCAN+rVV10": {"on_each_pair's_order": {"agree": 10, "disagree": 2, "too_close_to_tell": 3}, "mean_difference": -0.113, "mean_absolute_difference_as_percent_of_the_mean_size": 22.0}}}, {"quantity": "the desorption energy of the lowest adsorbed product found, in eV", "methods_and_checks": [{"for": ["Mo on Mo(110)", "Nb on Nb(110)", "Ru on Ru(0001)", "Ta on Ta(110)", "W on W(110)"], "about": "Plane-wave PAW DFT on slabs in the DFT code, with no zero-point terms. A learned potential proposed the structures, r²SCAN+rVV10 converged them, and any other method is a single point on those. This sort of step hasn't been checked against measurements. In a related check of 14 measured bonds of H, O, Cl and I atoms to metals, r²SCAN+rVV10 overbound by a mean 12% (28% in the four with a halogen), where RPBE erred by 5%. RPBE has no dispersion term, so can put a state that dispersion binds, as it does a large adsorbed molecule, far too high. The methods' agreement is therefore also counted without it."}, {"for": ["Ru on Ru(10-10)"], "about": "Plane-wave PAW DFT on slabs in the DFT code, with no zero-point terms. A learned potential proposed the structures, r²SCAN+rVV10 converged them, and any other method is a single point on those. This sort of step hasn't been checked against measurements. In a related check of 14 measured bonds of H, O, Cl and I atoms to metals, r²SCAN+rVV10 overbound by a mean 12% (28% in the four with a halogen), where RPBE erred by 5%. The methods' agreement is therefore also counted without them."}], "agreement": {"margin": 0.03, "all methods but RPBE": {"on_each_pair's_order": {"agree": 12, "disagree": 1, "too_close_to_tell": 2}}, "all methods": {"on_each_pair's_order": {"agree": 11, "disagree": 3, "too_close_to_tell": 1}}, "rev-vdW-DF2 against r²SCAN+rVV10": {"on_each_pair's_order": {"agree": 12, "disagree": 1, "too_close_to_tell": 2}, "mean_difference": -0.378, "mean_absolute_difference_as_percent_of_the_mean_size": 6.7}, "RPBE against r²SCAN+rVV10": {"on_each_pair's_order": {"agree": 12, "disagree": 2, "too_close_to_tell": 1}, "mean_difference": -2.06, "mean_absolute_difference_as_percent_of_the_mean_size": 36.3}}}, {"quantity": "the reaction energy, to the product in the gas, in eV", "methods_and_checks": [{"for": ["Mo on Mo(110)", "Nb on Nb(110)", "Ru on Ru(0001)", "Ta on Ta(110)", "W on W(110)"], "about": "Plane-wave PAW DFT on slabs in the DFT code, with no zero-point terms. A learned potential proposed the structures, r²SCAN+rVV10 converged them, and any other method is a single point on those. This sort of step hasn't been checked against measurements. In a related check of 14 measured bonds of H, O, Cl and I atoms to metals, r²SCAN+rVV10 overbound by a mean 12% (28% in the four with a halogen), where RPBE erred by 5%. RPBE has no dispersion term, so can put a state that dispersion binds, as it does a large adsorbed molecule, far too high. The methods' agreement is therefore also counted without it."}, {"for": ["Ru on Ru(10-10)"], "about": "Plane-wave PAW DFT on slabs in the DFT code, with no zero-point terms. A learned potential proposed the structures, r²SCAN+rVV10 converged them, and any other method is a single point on those. This sort of step hasn't been checked against measurements. In a related check of 14 measured bonds of H, O, Cl and I atoms to metals, r²SCAN+rVV10 overbound by a mean 12% (28% in the four with a halogen), where RPBE erred by 5%. The methods' agreement is therefore also counted without them."}], "agreement": {"margin": 0.03, "all methods but RPBE": {"on_each_pair's_order": {"agree": 10, "disagree": 2, "too_close_to_tell": 3}}, "all methods": {"on_each_pair's_order": {"agree": 10, "disagree": 2, "too_close_to_tell": 3}}, "rev-vdW-DF2 against r²SCAN+rVV10": {"on_each_pair's_order": {"agree": 10, "disagree": 2, "too_close_to_tell": 3}, "mean_difference": -0.413, "mean_absolute_difference_as_percent_of_the_mean_size": 6.5}, "RPBE against r²SCAN+rVV10": {"on_each_pair's_order": {"agree": 10, "disagree": 2, "too_close_to_tell": 3}, "mean_difference": -2.17, "mean_absolute_difference_as_percent_of_the_mean_size": 34.4}}}]}